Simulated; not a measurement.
{"formula": "La4Zn5Ge6", "space_group": "Cmc2_1", "property": "relaxed structure and formation energy", "method": {"name": "r²SCAN", "program": "dft", "known_error": "On alloys and other crystals with few anions or none in our tests, it missed measured formation enthalpies by 0.05 eV per atom and volumes by 1.5% on average. Its competing phases and elements may have used any of our builds. Put on one zero, their energies agreed within 0.13 meV per atom in nine of ten, but about one magnetic run in fifty ended in another state."}, "notes": ["A learned potential took the relaxation's first steps, and DFT finished it. No distortion of lower symmetry was looked for, except any that an order of spins or orbitals brings, so the crystal may be unstable against one.", "The hull is built from a list of measured and predicted phases of these elements, in the same method. Most of those were relaxed by a learned potential and then loosely by DFT, which in a few left the potential's cell as it was.", "The states at the Fermi level are averaged over about 0.1 eV.", "A label such as La1 counts that element's sites, in the structure's order.", "The formation energy is relative to double hcp La, hcp Zn and diamond Ge.", "Our list of phases has no other structure of this formula, so none was compared."], "structure": {"cell": {"a": 4.369, "b": 19.172, "c": 15.992}, "sites": [["La", "4a", 0, 0.0191, 0], ["La", "4a", 0, 0.0312, 0.2591], ["La", "4a", 0, 0.1714, 0.8021], ["La", "4a", 0, 0.1779, 0.4474], ["Zn", "4a", 0, 0.1514, 0.1267], ["Zn", "4a", 0, 0.296, 0.1262], ["Zn", "4a", 0, 0.3465, 0.7695], ["Zn", "4a", 0, 0.3519, 0.4812], ["Zn", "4a", 0, 0.4319, 0.1772], ["Ge", "4a", 0, 0.115, 0.6201], ["Ge", "4a", 0, 0.2164, 0.9915], ["Ge", "4a", 0, 0.2211, 0.2604], ["Ge", "4a", 0, 0.4292, 0.6284], ["Ge", "4a", 0, 0.4329, 0.8977], ["Ge", "4a", 0, 0.4404, 0.3539]], "relaxed_in": "r²SCAN", "before_relaxation": {"source": "a guess, made by putting other elements into another crystal's structure, and relaxing or resizing it with learned potentials", "space_group": "Cmc2_1", "cell": {"a": 4.373, "b": 19.191, "c": 15.951}, "sites": [["La", "4a", 0, 0.0221, 0], ["La", "4a", 0, 0.0325, 0.2591], ["La", "4a", 0, 0.1708, 0.8009], ["La", "4a", 0, 0.1774, 0.4483], ["Zn", "4a", 0, 0.1529, 0.1275], ["Zn", "4a", 0, 0.2974, 0.1265], ["Zn", "4a", 0, 0.3462, 0.7692], ["Zn", "4a", 0, 0.3514, 0.4818], ["Zn", "4a", 0, 0.4368, 0.1722], ["Ge", "4a", 0, 0.113, 0.6205], ["Ge", "4a", 0, 0.2155, 0.9908], ["Ge", "4a", 0, 0.2213, 0.2615], ["Ge", "4a", 0, 0.4288, 0.6288], ["Ge", "4a", 0, 0.4339, 0.8975], ["Ge", "4a", 0, 0.4404, 0.3542]]}}, "values": {"formation_energy_eV_per_atom": -0.668, "energy_above_hull_meV_per_atom": 9, "cohesive_energy_eV_per_atom": 3.76, "band_gap_eV": 0.0, "states_at_fermi_level_per_eV_per_atom": 0.1, "unenhanced_sommerfeld_coefficient_mJ_per_K2_per_mol_of_atoms": 0.23, "density_g_per_cm3": 6.54, "volume_Å3_per_atom": 22.33, "magnetic_order": "none", "dimensions_of_bonding": 3, "is_polar": true, "nearest_neighbours_Å": {"Zn–Ge": 2.5, "Ge–Ge": 2.53, "La–Ge": 3.01}, "neighbours": {"La1": "7 Ge at 3.16 to 3.29 Å, 3 Zn (1 at 3.25 and 2 at 3.31 Å) and 2 La at 3.87 and 3.97 Å [1 more Ge at 3.79 Å]", "La2": "8 Ge (6 at 3.12 to 3.19 and 2 at 3.58 to 3.64 Å), 5 Zn (1 at 3.13, 2 at 3.18 and 2 at 3.21 Å) and 2 La at 3.95 and 3.97 Å", "La3": "6 Ge at 3.08 to 3.17 Å, 7 Zn at 3.40 to 3.63 Å and 1 La at 3.95 Å", "La4": "6 Ge at 3.01 to 3.15 Å, 5 Zn (1 at 3.38, 2 at 3.62 and 2 at 3.63 Å) and 1 La at 3.87 Å", "Zn1": "4 Ge (1 at 2.50, 1 at 2.52 and 2 at 2.68 Å), 5 Zn (1 at 2.77, 2 at 3.16 and 2 at 3.19 Å) and 2 La at 3.13 and 3.25 Å", "Zn2": "4 Ge (1 at 2.58, 1 at 2.64 and 2 at 2.77 Å), 2 Zn at 2.73 and 2.77 Å and 4 La (2 at 3.62 and 2 at 3.63 Å)", "Zn3": "4 Ge (2 at 2.54, 1 at 2.64 and 1 at 2.76 Å), 2 Zn at 3.16 Å and 3 La (2 at 3.21 and 1 at 3.40 Å)", "Zn4": "4 Ge (2 at 2.55, 1 at 2.65 and 1 at 2.78 Å), 2 Zn at 3.19 Å and 5 La (2 at 3.31, 1 at 3.38 and 2 at 3.63 Å)", "Zn5": "4 Ge (2 at 2.53, 1 at 2.77 and 1 at 2.83 Å), 1 Zn at 2.73 Å and 4 La (2 at 3.18 and 2 at 3.56 Å)", "Ge1": "4 Zn (2 at 2.53 and 2 at 2.77 Å) and 4 La at 3.01 to 3.58 Å", "Ge2 and Ge3": "4 Zn at 2.50 to 2.64 Å and 3 La at 3.06 to 3.15 Å [more La from 3.64 Å]", "Ge4": "5 Zn at 2.68 to 2.78 Å and 4 La (2 at 3.12 and 2 at 3.16 Å)", "Ge5": "1 Ge at 2.53 Å, 1 Zn at 2.64 Å (Ge–Ge–Zn 113°) and 6 La (2 at 3.15 and 4 at 3.19 Å)", "Ge6": "1 Ge at 2.53 Å, 2 Zn at 2.65 and 2.83 Å and 6 La (2 at 3.17, 2 at 3.18 and 2 at 3.29 Å)"}, "lowest_mixture_of_other_formulas": [{"formula": "La3Zn4Ge4", "space_group": "Immm", "share_of_atoms": 0.733, "formation_energy_eV_per_atom": -0.694, "structure_is_from": "OQMD"}, {"formula": "La2Zn3Ge6", "space_group": "Cmcm", "share_of_atoms": 0.147, "formation_energy_eV_per_atom": -0.484, "structure_is_from": "the Materials Project"}, {"formula": "La3Zn2Ge4", "space_group": "C2/m", "share_of_atoms": 0.12, "formation_energy_eV_per_atom": -0.809, "structure_is_from": "Alexandria"}], "energy_above_that_mixture_meV_per_atom": 9}, "notes_on_the_results": {"notes": ["No lower state came from starting with parallel spins.", "It has no gap, as the valence and conduction bands overlap, by at least 0.21 eV."]}, "run_times": {"relaxation_and_ground_state": ["The learned potential PET-MAD, first guess at the structure, which DFT may not use (30 atoms): 9 s on 4 vCPUs (Intel Xeon).", "r²SCAN single point, 5 runs (30 atoms): from 21 s (20 k-points, spin-polarised) to 48 s (160 k-points) on 16 vCPUs (Intel Xeon), summing to 3.3 min.", "r²SCAN relaxation (30 atoms, 80 k-points, 6 steps): 89 s on 16 vCPUs (Intel Xeon).", "r²SCAN single point with band energies, 3 runs (30 atoms, 80 k-points): from 58 s (bands at 18 k-points) to 2.0 min (bands at 55 k-points) on 16 vCPUs, summing to 4.0 min.", "Together these used 2.4 vCPU-hours."]}}